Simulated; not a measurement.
{"formula": "Ru2Si3", "space_group": "Pbcn", "property": "point defect", "of": {"defect": "C on Si's site", "site": ["Si", "8d", 0.1328, 0.3972, 0.3964]}, "method": {"name": "HSE06 supercell at one k-point, with the atoms relaxed from where r²SCAN left them after a search in PBEsol, and corrected for its size", "program": "VASP 6.6.1, with our DFT code for the band gap and the permittivities, our DFT code for the step to the valence-band top and the gap's change on relaxing, and pydefect 0.10.1 for the correction", "known_error": "This sort of defect wasn't checked systematically, but donors' levels deeper than 0.1 eV were 0.3 eV from measured ones on average, and anion vacancies' 0.5 eV; those tests had no relaxation in the hybrid. Any check of this hybrid's levels against measurement, here or in the notes, used r²SCAN's step from the supercell's highest filled level to the valence-band top. None was repeated with the hybrid's own step, which is used here. That step is calculated in our DFT code, and is taken to be the same in VASP."}, "notes": ["An electron that might trap itself beside it wasn't sought. Only the nearest neighbours are listed, so longer bonds may be left out. An element's sites are numbered in the order in which the structure lists them.", "The remaining notes are on the crystal's structure and ground state.", "In an intermetallic compound, boride, carbide or silicide of a transition metal, the gap in r²SCAN can be too wide as well as too narrow."], "caution": "Some of these results are doubtful; see the notes after them.", "values": {"host_band_gap_eV": 1.08, "stable_charges": [0, -4], "further_charges_may_be_stable": true, "transition_levels": [{"charges": "0/-4", "above_valence_band_eV": 0.97, "below_conduction_band_eV": 0.11}]}, "structure": {"cell": {"a": 11.084, "b": 8.946, "c": 5.536}, "sites": [["Ru", "4c", 0, 0.0399, 0.25], ["Ru", "4c", 0, 0.5761, 0.25], ["Ru", "8d", 0.2456, 0.1877, 0.2372], ["Si", "8d", 0.0739, 0.2062, 0.9428], ["Si", "8d", 0.1328, 0.3972, 0.3964], ["Si", "8d", 0.1792, 0.0631, 0.5869]], "relaxed_in": "r²SCAN", "starting_structure": "a calculated one from the Materials Project"}, "ground_state": {"method": "r²SCAN", "program": "our DFT code", "energy_above_hull_meV_per_atom": 0, "magnetic_order": "none"}, "notes_on_the_results": {"notes": ["Charges from +2 to −4 were calculated, in a supercell of 80 atoms whose images lie 10.5 Å apart. There, at one mean-value k-point, away from Γ, VASP relaxed 129 defect structures with PBEsol, and then, with r²SCAN, the best at each charge that the defect held. A relaxation stops, often at its first step in the second functional, once it is predicted to gain under 4 meV more in the first or 8 meV in the second, and that gain is counted. One that runs out of steps may have up to 50 meV left. The size correction (after Kumagai and Oba) uses a static permittivity of 45 to 81 by axis. Each of three sites of Si had its own search through the charges. The numbers here are for the site Si2, on which the defect costs least in r²SCAN, to within 0.1 eV, in mid-gap.", "VASP then relaxed the perfect cell and seven of the defect's structures in HSE06, on the same lattice. The perfect cell's atoms moved by up to 0.02 Å, which gained 0.05 eV, and the defect's structures were given the same moves beforehand. The valence-band top is the perfect cell's highest level, moved by HSE06's own step from its k-point to the true top. The gap of 1.08 eV is HSE06's by our DFT code on r²SCAN's structure, less the 0.01 eV by which relaxing narrowed it in the crystal's own cell. The step from the perfect cell's highest filled level to the valence-band top is 0.55 eV, by two HSE06 runs in our DFT code: the relaxed perfect supercell at its one k-point, and the crystal's own cell on a k-mesh, with its atoms given that part of the supercell's moves which keeps the crystal's symmetry. Having only one k-point shifts that level, usually downwards through the exact exchange, and counting the step from it cancels that error.", "With r²SCAN, VASP also ran the states that are stable or nearly so in a larger supercell, of 160 atoms whose images lie 14.2 Å apart, but at a charge of +1, a carrier that was held in the first cell didn't stay localised there. So they all keep the first cell's energies, of which that state's is less sure than usual.", "As the Fermi level rises through the gap, the defect's charge goes from 0 to −4. (0/−4) lies 0.97 eV above the valence-band top and 0.11 eV below the conduction-band bottom. It takes more than one electron at once (negative U), and there the charge −1 lies 0.37 eV higher, −2 lies 0.10 eV higher and −3 lies 0.06 eV higher. No positive state was found to be stable in the gap (though the crossing (+1/0) lies only 0.37 eV inside the valence band).", "Counting from the valence-band top, the study from r²SCAN's energies, in HSE06's gap of 1.09 eV on r²SCAN's structure, has no level in the gap.", "At a charge of 0, it has 4 Ru at 2.15 to 2.29 Å and 2 Si at 2.90 Å, where Si had 4 Ru at 2.32 to 2.45 Å and 2 Si at 2.74 to 2.79 Å, and lies 0.3 Å off the site. At a charge of −4, it has 2 Si at 1.85 to 1.91 Å and 2 Ru at 2.07 to 2.21 Å, where Si had 4 Ru at 2.32 to 2.45 Å and 2 Si at 2.74 to 2.79 Å (of which 3 Ru are now 2.98 to 3.18 Å away), and lies 1.1 Å off the site.", "The defect's own relaxation in HSE06 gained 0.02 eV at +2, 0.02 eV at +1, 0.01 eV at 0, 0.02 eV at −1, 0.02 eV at −2, 0.02 eV at −3 and 0.03 eV at −4.", "The following capture's numbers are only for information, and aren't settled, since one of its two states isn't counted as stable. At a charge of −4 the defect can capture a hole from the valence-band top, which frees 0.91 eV. The atoms then move, and give 0.22 eV to phonons, so the emission peaks at 0.69 eV. Of that relaxation, 0.07 eV is the correction for the cell's size, mostly for the ions' polarisation beyond it. The motion and its forces are only those within the cell. By the forces that set off that motion, the phonons' mean energy is 38 meV, and so the Huang–Rhys factor is 5.8. That makes the band 0.22 eV wide at half its height in the cold, and 0.28 eV at 300 K. The two states' parabolas cross 0.53 eV up, which is the classical barrier to capture without light. Any error in HSE06's gap passes into these energies. This capture is at the level (−3/−4), 0.91 eV above the valence-band top and 0.17 eV below the conduction-band bottom. That isn't among the levels above, since the state at a charge of −3 misses being stable by 0.06 eV where it comes nearest. In that state, with one unpaired electron and 48% of the atoms' spin on two Ru, it has 2 Si at 1.87 to 1.99 Å and 2 Ru at 2.10 to 2.25 Å, where Si had 4 Ru at 2.32 to 2.45 Å and 2 Si at 2.74 to 2.79 Å (of which 3 Ru are now 2.79 to 3.13 Å away), and lies 1.0 Å off the site.", "That near the conduction-band bottom, and at so high a charge, (0/−4) may not lie in the gap at all, given the error of the correction for the cell's size.", "The levels on the other sites are only for information, and are from r²SCAN's energies, counted from HSE06's valence-band top. On Si3 it costs 0.15 eV more in mid-gap, and has (0/−2) at 1.07 eV. On Si1 it costs 0.35 eV more in mid-gap, and has (0/−1) at 0.96 eV; (−1/−2) at 1.01 eV.", "The remaining notes are on the crystal's structure and ground state.", "Learned potentials relaxed some other structures of this formula and put them higher, and DFT didn't calculate them, so one may still be lower."]}, "run_times": {"this_property": ["Our DFT code, r²SCAN single point (40 atoms, 16 k-points): 28 s on 4 vCPUs (AMD EPYC).", "Our DFT code, HSE06 single point with band energies (40 atoms, 45 k-points, bands at 4 k-points): 5.8 min on 32 vCPUs (AMD EPYC).", "Our DFT code, r²SCAN single point with band energies (40 atoms, 32 k-points, bands at 4 k-points): 14 s on 16 vCPUs (AMD EPYC).", "Our DFT code, r²SCAN DFPT Γ-point phonons, permittivity and Born charges with their ground state (40 atoms, 90 k-points, further k-points of its own for the field's response): 9.1 min on 16 vCPUs (AMD EPYC).", "pydefect, finite-size charge corrections, 166 runs: 1 to 4 s each on 4 vCPUs, summing to 6.3 min.", "Our DFT code, HSE06 single point of the perfect supercell for the step to the valence-band top (80 atoms, 1 k-point): 42 s on 16 vCPUs (Intel Xeon).", "Our DFT code, HSE06 single point with band edges, on the relaxed atoms, for the step to the valence-band top (40 atoms, 45 k-points): 65 s on 16 vCPUs (Intel Xeon).", "Our DFT code, HSE06 single point with band edges for the step to the valence-band top (40 atoms, 45 k-points): 82 s on 16 vCPUs (Intel Xeon).", "Its runs, timed or not, include those on the perfect crystal, and the semilocal search for the defect's structures."]}}